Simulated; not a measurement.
{"subject": "Segregation of F as an interstitial to the coincidence interface of C54 TiSi2(001) with Ru(0001)", "series": ["Guests as interstitials at the coincidence interface of C54 TiSi2(001) with Ru(0001), in which the guest changes", "F as an interstitial at the interfaces of TiSi2 (C54), in which the other material or the faces that meet changes"], "method": "Plane-wave PAW r²SCAN, at a cutoff of 570 eV, with no spin–orbit coupling, zero-point energy or entropy. The periodic cell has 132 sites and one guest for every 0.79 nm² of the interface, 9.5 Å from its images. Its size is fixed, and its second interface, whose atoms are held, is 14.9 Å away across the TiSi2. The learned potential PET-MAD proposed forms at the interface from 66 starts. r²SCAN relaxed 6 of those forms, mostly the likeliest to be lowest. The perfect crystal, in a cell of 96 sites, was searched likewise. Throughout, the perfect crystal included, the guest is an added atom. It may prefer another sort of site, which isn't compared here. A guest beside a vacancy wasn't tried, and a large one may lie lower there. Nor was it tried on the sites of the Ru or inside that, where it may lie lower. Relaxations ran to 0.015 eV/Å, looser than the program's default, on 6 k-points with a Gaussian smearing of 0.25 eV. Each energy is a single point on 31 k-points, at a smearing of 0.15 eV, with a search for lower electronic states, extrapolated to no smearing. In those the program solves a few k-points and interpolates to the rest, which isn't its default, and the search's trials take a coarser mesh. The other cells' meshes are about as dense. The other methods are such single points on r²SCAN's lowest structures, scaled to their own volume of TiSi2: PBEsol (510 eV, lengths × 0.996) and RPBE (510 eV, lengths × 1.0114). Neighbours are an element's atoms up to 1.25 times as far as its nearest. A segregation energy is a form's energy less that of the guest's lowest form in the perfect crystal, so a negative one means that the interface binds it. Whether the guest would dissolve or precipitate isn't tested.", "known_errors": "In our tests on 6 cases at interfaces, twice the area moved the lowest segregation energy by 0.04 eV on average (8% of the mean size, and at most 0.11 eV), and the change in the work of separation by 0.07 eV on average (8% of the mean size, and at most 0.18 eV). Harder searches on other potentials found a form over 0.05 eV lower, in the bulk or at the interface, in none of 20 random cases, and on the faces in 4 of 20. None of those tests had a compound wire or SiO2. An added guest in a conducting compound has many forms. ", "lab_check": "Too few measurements could be compared to pass or fail our segregation energies at interfaces. Against the only one, a loosely measured enthalpy at Al's interface with Al₂O₃, r²SCAN bound the guest too weakly, by 57% of the measured size.", "clean_interface": {"method": "r²SCAN", "surface_cells_of_wire_and_partner": [1, 3], "angle_between_their_shortest_lattice_vectors_deg": 29.9, "wire_strain_percent": 0, "partner_principal_strains_percent": [2.0, 1.4], "wire_thickness_A": 14.9, "partner_thickness_A": 8.4, "wire_atoms_in_a_full_layer": 12, "wire_atoms_added_at_the_interface": 0, "wires_outer_layers": [{"atoms": 12, "spacing_from_the_partners_first_layer_A": 1.99}], "pairs_across_the_interface": {"Si-Ru": {"shortest_A": 2.45, "within_3.08_A": {"pairs_per_nm2": 30.5, "mean_A": 2.51}}, "Ti-Ru": {"shortest_A": 2.61, "within_3.67_A": {"pairs_per_nm2": 15.3, "mean_A": 2.63}}}, "work_of_separation_J_m2": 4.92, "work_of_parting_one_layer_within_the_wire_J_m2": 3.43, "found_by": "learned potentials' searches over translations and the number of the wire's formula units, with the lowest forms relaxed in r²SCAN. The orientation and termination were chosen, and the interface was kept sharp."}, "in_the_perfect_crystal": [{"form": "interstitial", "r²SCAN": {"nearest_site_of_the_clean_cell_A": 1.02, "guest_to_neighbours_A": {"Si": [1.73], "Ti": [1.97, 2.13]}, "guest_Voronoi_volume_A3": 11.0, "largest_move_of_the_host_A": 0.84, "guest_Bader_charge_e": -0.95}}, {"form": "interstitial", "r²SCAN": {"nearest_site_of_the_clean_cell_A": 1.15, "guest_to_neighbours_A": {"Si": [1.77, 2.12], "Ti": [2.27, 2.3]}, "guest_Voronoi_volume_A3": 11.3, "largest_move_of_the_host_A": 0.8, "guest_Bader_charge_e": -0.98, "above_the_lowest_eV": 0.03}}], "at_the_interface": [{"form": "interstitial, 2.3 Å from the plane", "such_places_per_nm2": 5.09, "r²SCAN": {"nearest_site_of_the_clean_cell_A": 1.31, "guest_to_neighbours_A": {"Si": [1.81], "Ti": [2.0, 2.1]}, "guest_Voronoi_volume_A3": 10.8, "largest_move_of_the_host_A": 0.51, "guest_Bader_charge_e": -0.96, "segregation_energy_eV": -0.45}}, {"form": "interstitial, 2.0 Å from the plane", "such_places_per_nm2": 5.09, "r²SCAN": {"nearest_site_of_the_clean_cell_A": 1.32, "guest_to_neighbours_A": {"Si": [1.73], "Ti": [2.17, 2.3]}, "guest_Voronoi_volume_A3": 11.5, "largest_move_of_the_host_A": 1.04, "guest_Bader_charge_e": -0.97, "segregation_energy_eV": -0.43}}, {"form": "interstitial, 2.8 Å from the plane", "such_places_per_nm2": 5.09, "r²SCAN": {"nearest_site_of_the_clean_cell_A": 1.03, "guest_to_neighbours_A": {"Si": [1.75], "Ti": [1.98, 2.08]}, "guest_Voronoi_volume_A3": 11.1, "largest_move_of_the_host_A": 0.88, "guest_Bader_charge_e": -0.95, "segregation_energy_eV": -0.42}}, {"form": "interstitial, 2.0 Å from the plane", "such_places_per_nm2": 5.09, "r²SCAN": {"nearest_site_of_the_clean_cell_A": 1.3, "guest_to_neighbours_A": {"Si": [1.72], "Ti": [2.2, 2.29]}, "guest_Voronoi_volume_A3": 11.5, "largest_move_of_the_host_A": 1.06, "guest_Bader_charge_e": -0.98, "segregation_energy_eV": -0.38}}, {"form": "interstitial, 2.6 Å from the plane", "such_places_per_nm2": 5.09, "r²SCAN": {"nearest_site_of_the_clean_cell_A": 1.14, "guest_to_neighbours_A": {"Si": [1.73], "Ti": [2.01, 2.03]}, "guest_Voronoi_volume_A3": 10.9, "largest_move_of_the_host_A": 0.6, "guest_Bader_charge_e": -0.96, "segregation_energy_eV": -0.32}}, {"form": "interstitial, 2.6 Å from the plane", "such_places_per_nm2": 5.09, "r²SCAN": {"nearest_site_of_the_clean_cell_A": 1.23, "guest_to_neighbours_A": {"Si": [1.78], "Ti": [1.97, 2.09]}, "guest_Voronoi_volume_A3": 10.9, "largest_move_of_the_host_A": 0.72, "guest_Bader_charge_e": -0.95, "segregation_energy_eV": -0.18}}], "lowest_form": {"segregation_energy_eV": {"r²SCAN": -0.45, "PBEsol": -0.48, "RPBE": -0.49}, "agreement": "The methods agree on the sign. In r²SCAN, PBEsol and RPBE the interface binds the guest. They span 0.04 eV, or 8% of the largest."}, "cohesion": {"method": "The cell is parted between its two materials by 13 Å of vacuum, with a dipole correction, and relaxed. The change in the work of separation is the guest's energy on the faces less that in its lowest form at the interface (Rice and Wang's measure), so a positive one strengthens it and a negative one embrittles it. This is ideal brittle parting, with no plasticity, and it matters only as far as the guest gathers there. r²SCAN relaxed 6 of the potential's forms on the faces. The two materials stay joined at the cell's second interface.", "lab_check": "This sort missed its lab check, of the sign of a guest's effect on adhesion. With the guest in the lowest form that counted on either face, r²SCAN (in some cases r²SCAN+rVV10) had the right sign in 12 of 13 cases where it lowers a measured adhesion, and in 6 of 11 where it raises one (3 of 11 before we found values on oxides' faces unsound, and stopped counting them). With the guest kept on the wire's face those were 9 of 13 and 9 of 11. Most of the measurements are loose, and a bare face can be far more reactive than a real one.", "with_the_guest_on_the_face_of_the_wire": {"form": "added, 2.0 Å beyond the outermost plane of the face of TiSi2", "r²SCAN": {"guest_to_neighbours_A": {"Ti": [1.8]}, "largest_move_of_the_host_A": 0.33, "guest_Bader_charge_e": -0.69, "change_in_work_function_eV": 0.53, "segregation_energy_eV": -4.59}, "change_in_work_of_separation_eV_per_guest": {"r²SCAN": -4.14, "PBEsol": -4.19, "RPBE": -4.25}, "at_this_coverage": {"r²SCAN": {"J_m2": -0.84, "percent_of_the_clean_work": -17.1}}, "agreement": "The methods agree on the sign. In r²SCAN, PBEsol and RPBE it lowers the work of separation of the interface. They span 0.11 eV, or 3% of the largest."}, "with_the_guest_on_the_face_of_the_other_material": {"form": "added, 1.6 Å beyond the outermost plane of the face of Ru", "r²SCAN": {"guest_to_neighbours_A": {"Ru": [2.26, 2.27, 2.27]}, "largest_move_of_the_host_A": 0.04, "guest_Bader_charge_e": -0.68, "change_in_work_function_eV": 0.21, "segregation_energy_eV": -3.05}, "change_in_work_of_separation_eV_per_guest": {"r²SCAN": -2.6, "PBEsol": -2.66, "RPBE": -2.62}, "at_this_coverage": {"r²SCAN": {"J_m2": -0.53, "percent_of_the_clean_work": -10.8}}, "agreement": "The methods agree on the sign. In r²SCAN, PBEsol and RPBE it lowers the work of this parting, which isn't the easiest. They span 0.06 eV, or 2% of the largest."}, "notes_on_the_results": {"doubts": ["The clean TiSi2 parts more easily within itself, so this isn't where the joint would break, and its own atoms may also gain by staying on the other face."]}}, "structure": {"about": "The lowest form at the interface, relaxed in r²SCAN, in Å, from the guest outwards. The interface is normal to z.", "cell": [[9.515, 0.0, 0.0], [4.715, 8.265, 0.0], [-1.969, -2.081, 23.231]], "atoms": "F 0.00 0.00 0.00; Si -1.21 -0.70 -1.15; Ti -1.10 1.06 1.29; Ti 1.65 0.96 -0.88; Si 1.71 -0.57 1.49; Si 1.66 -1.84 -0.99; Si -0.91 -2.10 1.48; Si -0.87 2.47 -0.90; Si 1.49 2.25 1.39; Ti 0.39 -1.13 -3.09; Ti -0.81 -3.18 -0.85; Si 0.33 1.61 -3.00; Ru 0.64 0.83 3.27; Ti -3.20 0.94 -0.88; Si -3.34 -0.46 1.35; Ru -1.73 -0.55 3.20; Ti 1.48 -3.17 1.15; Si -1.97 0.39 -3.13; Si -3.28 -1.83 -0.85; Ru 0.66 -1.91 3.31; Si 1.49 3.64 -0.90; Si 3.91 -0.49 -0.92; Ti 3.83 0.93 1.15; Si -0.95 3.77 1.37; Si 2.81 0.29 -3.05; Si -3.39 2.31 1.34; Ru -1.77 2.27 3.27; Si -2.04 -2.54 -3.05; Ru 3.09 -0.51 3.38; Si 3.98 2.38 -0.90; Ti -2.03 3.03 -3.08; Ti -3.29 -3.24 1.20; Si 2.76 -2.53 -3.07; Si 0.43 -3.83 -3.04; Ru 0.62 3.62 3.28; Ru 3.03 2.21 3.32; Ru -1.75 -3.32 3.39; Ti 2.74 3.02 -3.03; Si 0.41 0.30 -5.18; Ru -4.15 0.85 3.34; Ti -4.35 -1.11 -3.04; Si 3.81 3.65 1.37; Ru -0.95 0.84 5.38; Ru -4.11 -1.91 3.31; Ru 1.43 -0.51 5.44; Ti -1.99 -1.11 -5.18; Si 0.37 -2.51 -5.19; Ru -0.94 -1.90 5.43; Si -2.04 1.66 -5.22; Ti 2.76 -1.11 -5.17; Ti 0.37 3.02 -5.16; Ru 1.41 2.22 5.42; Si 2.72 1.63 -5.17; Si -5.62 -1.89 1.38; Si 5.08 1.62 -3.04; Ru -3.31 -0.52 5.43; Ti -5.58 -3.20 -0.87; Ru 1.44 -3.28 5.42; Si -4.32 -3.84 -3.03; Ru -0.96 3.61 5.45; Ru 3.81 0.87 5.45; Si -4.34 0.28 -5.17; Ru -3.34 2.23 5.44; Si -1.99 4.42 -5.19; Ru -3.33 -3.28 5.43; Si -4.39 -2.51 -5.17; Ru 5.38 3.62 3.27; Si 6.26 3.67 -0.93; Si 2.78 4.40 -5.17; Ti -0.80 0.96 -7.30; Si 1.53 -0.44 -7.30; Si -0.75 -1.78 -7.30; Ru 3.80 3.60 5.46; Ru 0.62 0.85 7.52; Ru -1.73 -0.52 7.49; Ru 0.65 -1.90 7.50; Si 1.61 2.36 -7.29; Ti 5.12 3.02 -5.17; Si -3.22 -0.43 -7.31; Ru -1.75 2.22 7.49; Ru -6.50 -3.28 3.35; Ru 3.02 -0.52 7.50; Ru -5.69 -1.92 5.46; Ti 1.60 -3.17 -7.30; Si -0.86 3.70 -7.31; Si -3.16 2.36 -7.31; Ti 3.95 0.96 -7.29; Ru 3.00 2.23 7.51; Ru -1.73 -3.28 7.52; Ti -3.16 -3.17 -7.29; Ru -4.13 0.85 7.53; Ru -4.10 -1.90 7.51; Ru 0.67 -4.66 7.51; Si 3.90 3.69 -7.31; Si -5.51 -1.78 -7.30; Si -0.86 -0.43 -9.42; Ti 1.57 0.96 -9.45; Si 1.63 -1.79 -9.42; Ru -4.09 -4.66 7.50; Si -0.77 2.34 -9.42; Ru 1.43 -0.51 9.63; Ru -0.95 0.86 9.67; Ru -0.95 -1.91 9.59; Ru 1.41 2.22 9.59; Ti -0.79 -3.17 -9.45; Ti -3.19 0.96 -9.46; Si -3.13 -1.79 -9.42; Si 3.90 -0.42 -9.41; Ru -3.33 -0.51 9.63; Si 1.50 3.71 -9.41; Ru 1.45 -3.27 9.67; Ru -3.35 2.22 9.59; Ru 3.81 0.86 9.67; Ru -6.50 -3.29 7.53; Si 3.99 2.34 -9.42; Ru -3.30 -3.27 9.67; Ru -0.93 -4.64 9.63; Ru -5.71 -1.91 9.59; Ti -5.55 -3.17 -9.45; Ti 0.34 -1.19 -11.49; Si -1.64 -0.54 11.57; Si 0.70 -1.83 11.56; Si 6.26 3.71 -9.42; Si -1.70 2.30 11.56; Si 3.12 -0.54 11.57; Ti -2.06 2.95 -11.49; Ru -5.68 -4.64 9.63; Ti 2.70 2.95 -11.49; Si 3.06 2.30 11.56; Ti -4.42 -1.19 -11.49; Si -4.06 -1.83 11.56; Si 0.76 -4.67 11.57; Si -4.00 -4.67 11.57"}, "run_times": ["relaxations with the learned potential PET-MAD, which propose the guest's sites, 4 runs (96 to 132 atoms): 208 to 361 s each on 16 vCPUs (AMD EPYC).", "r²SCAN relaxation, 24 runs (96 to 133 atoms): 132 to 3,282 s each on 8 vCPUs (AMD EPYC, Intel Xeon).", "r²SCAN single point, with a search for lower electronic states, in the DFT code, 3 runs (96 to 97 atoms): 451 to 560 s each on 8 vCPUs (AMD EPYC).", "PBEsol stresses of the perfect crystal, for its lattice, in the DFT code (6 atoms): 76 s on 16 vCPUs (AMD EPYC).", "PBEsol single point, with a search for lower electronic states, in the DFT code, 2 runs (96 to 97 atoms): 316 to 319 s each on 8 vCPUs (AMD EPYC).", "RPBE stresses of the perfect crystal, for its lattice, in the DFT code (6 atoms): 59 s on 16 vCPUs (AMD EPYC).", "RPBE single point, with a search for lower electronic states, in the DFT code, 2 runs (96 to 97 atoms): 223 to 255 s each on 8 vCPUs (AMD EPYC).", "r²SCAN single point, with a search for lower electronic states, in the DFT code, 7 runs (132 to 133 atoms): 604 to 2,187 s each on 16 vCPUs (AMD EPYC, Intel Xeon).", "PBEsol single point, with a search for lower electronic states, in the DFT code, 5 runs (132 to 133 atoms): 25 to 46 s each on one H100.", "RPBE single point, with a search for lower electronic states, in the DFT code, 5 runs (132 to 133 atoms): 25 to 41 s each on one H100.", "r²SCAN relaxation, 8 runs (132 to 133 atoms): 18 to 28 s each on one H100.", "r²SCAN single point, with a search for lower electronic states, in the DFT code, 3 runs (132 to 133 atoms): 76 to 112 s each on one H100."]}